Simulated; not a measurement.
{"formula": "KCeCdCl6", "space_group": "P-31c", "property": "magnetic ordering temperature, exchange couplings and magnons", "method": {"name": "r²SCAN+U (U = 1 eV on Ce) fit to collinear orders' energies, with a classical Monte Carlo", "program": "The DFT code and UppASD 6.0.2", "known_error": "Our tests had too few crystals with such spins to give its error."}, "notes": ["These values belong to the calculated collinear order, which may well not be the real one, and another order would have others.", "The couplings are from the energies of collinear orders, with the relaxed crystal held. 9 runs were made, in cells of up to 36 atoms. The k-meshes have 8 to 32 points.", "The remaining notes are on the crystal's structure and ground state.", "In our tests on UO₂, CeO₂ and CeF₃, the gap in r²SCAN+U was about 1 to 3 eV too narrow (against the measured gaps in Chen and Kaltsoyannis, J. Phys. Chem. C 126, 11426, 2022; Lukens et al., Chemical Science, 2023; and Itoh et al., Journal of Luminescence, 2009).", "r²SCAN+U can choose the wrong magnetic order, or give one to a crystal that really has none."], "caution": "Some of these results are doubtful; see the notes after them.", "values": {"curie_temperature_K": null}, "structure": {"cell": {"a": 7.031, "c": 13.462}, "sites": [["K", "2b", 0, 0, 0], ["Ce", "2c", "1/3", "2/3", 0.25], ["Cd", "2d", "2/3", "1/3", 0.25], ["Cl", "12i", 0.0142, 0.3718, 0.6366]], "relaxed_in": "r²SCAN+U (U = 1 eV on Ce)", "starting_structure": "a calculated one from the Alexandria database"}, "ground_state": {"method": "r²SCAN+U", "program": "dft", "energy_above_hull_meV_per_atom": 37, "magnetic_order": "ferromagnetic", "kind_of_order_is_decided_in_this_method": false}, "notes_on_the_results": {"notes": ["Because of the f moments of Ce, none of the figures below is given as a value.", "They are fitted to E = −Σ J e·e over pairs of unit vectors, so a positive J favours parallel spins. There are 2 couplings, out to 7.9 Å, which take in those of longer bonds. The fit misses the energies by 0.00 meV per spin, where those energies span 0.00 meV per spin. The spins are Ce 1.0 μB, by the orders' net moments. Spin–orbit coupling is left out, and the functional describes the f moments of Ce badly, so what follows may be far from the truth.", "No coupling reaches 0.01 meV, so its spins are as good as free, and there are no values.", "The remaining notes are on the crystal's structure and ground state.", "The magnetic order is undecided, since the lowest states are too close to rank with confidence. The spins lie 7.0 Å or more apart and hardly couple, so they would be paramagnetic at all but the lowest temperatures."]}, "run_times": {"this_property": ["r²SCAN+U single point, 2 runs (18 atoms, 32 k-points, spin-polarised): 72 s to 1.8 min each on 4 vCPUs (Intel Xeon).", "r²SCAN+U single point, 7 runs (36 atoms, spin-polarised): from 37 s (16 k-points) to 2.2 min (8 k-points) on 16 vCPUs (Intel Xeon), summing to 7.8 min.", "Together these used 2.3 vCPU-hours."]}}